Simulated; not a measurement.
{"formula": "Ba3PdAg3", "space_group": "C2/m", "property": "orbital make-up of the electronic states", "method": {"name": "r²SCAN, with Löwdin's projections of the states", "program": "our DFT code", "known_error": "In our tests on 61 crystals, our DFT code and VASP agreed within 0.05 eV on a centre and 1 point on a share nine times in ten, but another choice of orbitals often changes a share by 10 to 60% of itself, and typically moves a centre by 0.1 eV, or by 0.3 for an early metal's d and 0.7 for a metal's p."}, "notes": ["Our DFT code projects the states on free atoms' orbitals, made orthogonal by Löwdin's method, and our own script averages over energy, so counts and shares are approximate.", "A shell's centre is the mean energy of the middle 80% of its filled states, over all its element's atoms, and its marks are the means around their 10% and 90% points. Its count includes its share of the bonds, so a formally empty shell has one too.", "Energies are from the Fermi level, and states are counted down to −12 eV, or −17 for Ba 5p. A shell may have gaps between its marks, so its centre is a mean and needn't be a level. Weight in a distant band can pull a mark far out, and the centre too.", "Densities of states are of both spins, and are converged to about 5%, except beside narrow peaks and in dips. Those at the Fermi level are averaged over about 0.1 eV, so beside a steep edge they take in its tail.", "The rest of the states lies in shells that aren't named, such as most elements' outer s, or in no orbital, as between the atoms. Most metals' empty p shells aren't projected on, so their neighbours' counts and shares take in part of that weight.", "The empty d shell of Ba is projected on for the shares, and not for the counts.", "The d shell of Ba is wide enough to take in part of the neighbours' states, so its weight at the Fermi level can be too high.", "These states are calculated without spin–orbit coupling, which would split Ba 5p."], "structure": {"cell": {"a": 12.17, "b": 4.621, "c": 17.221, "beta": 109.6}, "sites": [["Ba", "4i", 0.0291, 0, 0.2627], ["Ba", "4i", 0.1759, 0, 0.5795], ["Ba", "4i", 0.321, 0, 0.9076], ["Pd", "4i", 0.3973, 0, 0.129], ["Ag", "4i", 0.053, 0, 0.9406], ["Ag", "4i", 0.325, 0, 0.2661], ["Ag", "4i", 0.47, 0, 0.5768]], "relaxed_in": "r²SCAN", "starting_structure": "a calculated one from the Alexandria database"}, "values": {"filled_shells": {"Ba 5p": {"electrons_per_atom": 6.0, "centre_eV": -14.24, "lower_mark_eV": -14.6, "upper_mark_eV": -14.0}, "Pd 4d": {"electrons_per_atom": 9.7, "centre_eV": -2.37, "lower_mark_eV": -3.5, "upper_mark_eV": -1.9}, "Ag 4d": {"electrons_per_atom": 9.9, "centre_eV": -4.91, "lower_mark_eV": -5.4, "upper_mark_eV": -4.4}}, "states_at_the_fermi_level_per_eV_per_atom": 0.6, "mean_states_per_eV_per_atom_in_ranges_from_the_fermi_level": {"−1.5 to 0 eV": 0.35, "−0.3 to 0 eV": 0.51, "0 to 0.3 eV": 0.65, "0 to 1.5 eV": 0.89}, "shares_at_the_fermi_level_percent": {"Ba 5d": 59, "Pd 4d": 3, "Ag 4d": 2, "the rest": 35}, "states_at_the_fermi_level_per_eV_per_atom_of_its_element": {"Ba 5d": 0.83, "Pd 4d": 0.13, "Ag 4d": 0.029}}, "ground_state": {"method": "r²SCAN", "program": "our DFT code", "energy_above_hull_meV_per_atom": 25, "magnetic_order": "none"}, "notes_on_the_results": {"notes": ["Within 1.5 eV of the Fermi level the density of states, per eV and atom and averaged over about 0.1 eV, is highest (1.37) at +1.40 eV. Within 1.5 eV of the Fermi level it is lowest (0.10) at −1.20 eV."]}, "run_times": {"this_property": ["Our DFT code, r²SCAN single point with density of states, 2 runs (14 atoms, 8×8×8 k-mesh, 15×15×15 k-mesh for the density of states): 4.8 to 5.3 min each on 16 vCPUs (AMD EPYC).", "Of these, the runs added for the analysis of the shells (methods run: r²SCAN) used 85 vCPU-minutes.", "Of these, the runs added for the analysis of the Fermi level (methods run: r²SCAN) used 77 vCPU-minutes.", "A calculation may also rest on runs that weren't added for it."]}}